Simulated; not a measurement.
{"formula": "Zn3AsICl2", "space_group": "Pm", "property": "band gap", "method": {"name": "HSE06, without phonons or spin–orbit coupling, but for the values that name the coupling", "program": "dft", "known_error": "In our tests on 150 semiconductors to which it gave 1 to 4 eV, HSE06 missed the measured gap by 0.3 eV on average, and was up to about 1 eV too narrow in ionic ones."}, "notes": ["The change that spin–orbit coupling makes to the gap is from HSE06 made self-consistent with it."], "structure": {"cell": {"a": 6.708, "b": 4.096, "c": 6.792, "beta": 94.98}, "sites": [["Zn", "1a", 0, 0, 0], ["Zn", "1a", 0.2718, 0, 0.5125], ["Zn", "1b", 0.4528, 0.5, 0.9682], ["As", "1a", 0.3075, 0, 0.8609], ["I", "1b", 0.4881, 0.5, 0.3771], ["Cl", "1a", 0.9654, 0, 0.3336], ["Cl", "1b", 0.808, 0.5, 0.9087]], "relaxed_in": "r²SCAN+rVV10", "starting_structure": "a calculated one, made by putting other elements into a structure from the Materials Project or the Crystallography Open Database and relaxing it with the learned potential PET-OMat"}, "values": {"band_gap_eV": 2.28, "gap_type": "direct", "valence_top_at": "Γ", "conduction_bottom_at": "Γ", "least_direct_gap_eV": 2.28, "band_gap_with_spin_orbit_eV": 2.26, "least_direct_gap_with_spin_orbit_eV": 2.26}, "ground_state": {"method": "r²SCAN+rVV10", "program": "dft", "energy_above_hull_meV_per_atom": 15, "band_gap_eV": 1.71, "band_gap_with_spin_orbit_eV": 1.69, "magnetic_order": "none"}, "run_times": {"this_property": ["HSE06 single point with band energies (7 atoms, 54 k-points, bands at 3 k-points): 12 s on 16 vCPUs (AMD EPYC).", "HSE06 single point (7 atoms, 24 k-points): 6 s on 16 vCPUs (AMD EPYC).", "HSE06+SOC single point (7 atoms, 24 k-points): 40 s on 16 vCPUs (AMD EPYC).", "Together these used 15 vCPU-minutes."]}}